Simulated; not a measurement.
{"formula": "Cs4CuSb2Br12", "space_group": "C2/m", "property": "relaxed structure and formation energy", "method": {"name": "r²SCAN+rVV10", "program": "dft"}, "notes": ["A learned potential took the relaxation's first steps, and DFT finished it. No distortion of lower symmetry was looked for, except any that an order of spins or orbitals brings, so the crystal may be unstable against one.", "The values with spin–orbit coupling rest on a further run, with no atom moved. All the others leave it out.", "The hull is built from a list of measured and predicted phases of these elements, in the same method. Most of those were relaxed by a learned potential and then loosely by DFT, which in a few left the potential's cell as it was.", "In our tests the cohesive energies of 22 transition metals missed by 0.4 eV per atom on average, and a compound carries its elements' errors in proportion.", "The states at the Fermi level are averaged over about 0.1 eV.", "A label such as Cs1 counts that element's sites, in the structure's order.", "The formation energy is relative to bcc Cs, fcc Cu, rhombohedral Sb and solid Br₂.", "Our list of phases has no other structure of this formula, so none was compared.", "r²SCAN binds monovalent Cu in halides too weakly against divalent Cu and the metal, by 0.3 to 0.5 eV for each Cu atom in our tests against measurement. So it makes the real CuCl, CuBr and CuI unstable, and halides with less Cu too stable."], "caution": "Some of these results are doubtful; see the notes after them.", "structure": {"cell": {"a": 13.479, "b": 7.602, "c": 13.468, "beta": 111.31}, "sites": [["Cs", "4i", 0.1232, 0, 0.3729], ["Cs", "4i", 0.3739, 0, 0.1232], ["Cu", "2a", 0, 0, 0], ["Sb", "4i", 0.25, 0, 0.7447], ["Br", "4i", 0.1259, 0, 0.8735], ["Br", "4i", 0.374, 0, 0.6247], ["Br", "8j", 0.1153, 0.2326, 0.116], ["Br", "8j", 0.1274, 0.249, 0.625]], "relaxed_in": "r²SCAN+rVV10", "before_relaxation": {"source": "a guess, made by putting other elements into another crystal's structure, and relaxing or resizing it with learned potentials", "space_group": "C2/m", "cell": {"a": 13.704, "b": 7.675, "c": 13.687, "beta": 111.74}, "sites": [["Cs", "4i", 0.1219, 0, 0.3719], ["Cs", "4i", 0.3731, 0, 0.1215], ["Cu", "2a", 0, 0, 0], ["Sb", "4i", 0.2497, 0, 0.7462], ["Br", "4i", 0.1254, 0, 0.8726], ["Br", "4i", 0.3728, 0, 0.629], ["Br", "8j", 0.1149, 0.2318, 0.1153], ["Br", "8j", 0.1295, 0.2459, 0.6257]]}}, "values": {"formation_energy_eV_per_atom": -1.292, "energy_above_hull_meV_per_atom": 0, "cohesive_energy_eV_per_atom": 2.9, "band_gap_eV": 0.0, "states_at_fermi_level_per_eV_per_atom": 0.14, "unenhanced_sommerfeld_coefficient_mJ_per_K2_per_mol_of_atoms": 0.34, "density_g_per_cm3": 4.64, "volume_Å3_per_atom": 33.83, "magnetic_order": "none", "formation_energy_with_spin_orbit_eV_per_atom": -1.286, "band_gap_with_spin_orbit_eV": 0.0, "states_at_fermi_level_with_spin_orbit_per_eV_per_atom": 0.14, "dimensions_of_bonding": 3, "is_polar": false, "nearest_neighbours_Å": {"Cu–Br": 2.49, "Sb–Br": 2.64, "Cs–Br": 3.77}, "neighbours": {"Cs1 and Cs2": "12 Br at 3.77 to 3.90 Å [CsBr₁₂ cuboctahedron]", "Cu": "6 Br (4 at 2.49 and 2 at 2.81 Å) [CuBr₆ octahedron, uneven bonds]", "Sb": "6 Br at 2.64 to 2.91 Å [SbBr₆ octahedron, uneven bonds]", "Br1": "1 Cu at 2.81 Å, 1 Sb at 2.81 Å (Cu–Br–Sb 179°) and 4 Cs (1 at 3.77, 1 at 3.78 and 2 at 3.80 Å)", "Br2 and Br4": "1 Sb at 2.64 to 2.71 Å and 4 Cs at 3.80 to 3.90 Å", "Br3": "1 Cu at 2.49 Å, 1 Sb at 2.91 Å (Cu–Br–Sb 179°) and 4 Cs at 3.85 to 3.88 Å"}, "lowest_mixture_of_other_formulas": [{"formula": "Cs3Sb2Br9", "space_group": "P-3m1", "share_of_atoms": 0.737, "formation_energy_eV_per_atom": -1.349, "structure_is_from": "the Materials Project"}, {"formula": "CsCuBr3", "space_group": "I4/mmm", "share_of_atoms": 0.263, "formation_energy_eV_per_atom": -1.117, "structure_is_by_analogy": true}], "energy_above_that_mixture_meV_per_atom": -4}, "notes_on_the_results": {"notes": ["Through its 6 Br, Cu shares corners with 6 Sb. Through its 6 Br, Sb shares corners with 3 Cu. That count leaves out Cs.", "The relaxed crystal is itself among the listed phases, one built by analogy with a form of Cs₄CuSb₂Cl₁₂.", "No lower state came from starting with parallel spins. The first, coarse run had moments, which died in the relaxation.", "Its Fermi level lies about 0.3 eV below a gap of about 1.6 eV, with 1 hole between them for every 19 atoms.", "In our runs, under 1% of the halogen-rich crystals that began from a measured structure were metals without moments. So the real crystal may distort, split its valences or take moments, and have a gap, though HSE06 seldom opened one in such a metal's own structure."], "on_the_method": {"known_error": "On compounds with a large volume per atom in our tests, it missed measured formation enthalpies by 0.06 eV per atom and volumes by 1.7% on average. Its competing phases and elements may have used any of our builds. Put on one zero, their energies agreed within 0.13 meV per atom in nine of ten, but about one magnetic run in fifty ended in another state."}}, "run_times": {"relaxation_and_ground_state": ["The learned potential PET-MAD, first guess at the structure, which DFT may not use (19 atoms): 13 s on 4 vCPUs (AMD EPYC).", "r²SCAN+rVV10 single point, 5 runs (19 atoms): from 10 s (64 k-points, light settings) to 42 s (160 k-points) on 16 vCPUs (Intel Xeon), summing to 2.2 min.", "r²SCAN+rVV10 relaxation, 2 runs (19 atoms, 64 k-points, spin-polarised, 8 steps): 77 to 98 s each on 16 vCPUs (Intel Xeon).", "r²SCAN+rVV10 single point with band energies (19 atoms, 72 k-points, bands at 140 k-points): 57 s on 16 vCPUs (Intel Xeon).", "r²SCAN+rVV10 single point with density of states (19 atoms, 32 k-points, 256-point k-mesh for the density of states): 14 s on 16 vCPUs (AMD EPYC).", "r²SCAN+rVV10+SOC single point with density of states (19 atoms, 32 k-points, 256-point k-mesh for the density of states): 79 s on 16 vCPUs (Intel Xeon).", "Together these used 2.0 vCPU-hours."]}}